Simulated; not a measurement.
{"formula": "MnAu2Zn", "space_group": "P4/mmm", "property": "magnetic ground state among collinear orders", "method": {"name": "r²SCAN", "program": "dft", "known_error": "On metals of V to Ni other than oxides and halides in our tests, it told rightly whether a magnet has a net moment or is an antiferromagnet in 82 of 96, made strong magnets' net moments 14% too large on average, and gave moments to 13 of 22 that have no magnetic order. Its competing phases and elements may have used any of our builds. Put on one zero, their energies agreed within 0.13 meV per atom in nine of ten, but about one magnetic run in fifty ended in another state."}, "notes": ["The moments are spins alone, and a site's is that within a sphere whose radius is about 0.4 of its atom's shortest bond.", "The values with spin–orbit coupling rest on a further run, with no atom moved and the spins started along c. All the others leave it out.", "Plain r²SCAN's moments in the antiferromagnetic metals that we tested were about right where the measured ones are large, but 1 to 2 μB too high where those are about 2 μB or less. Plain r²SCAN also gives moments, small or large, to many metals that have no magnetic order."], "caution": "Some of these results are doubtful; see the notes after them.", "values": {"magnetic_order": "antiferromagnetic", "kind_of_order_is_decided_in_this_method": true, "net_moment_μB_per_formula_unit": 0.0, "site_moments_μB": {"Mn": [4.15, -4.15]}, "with_spin_orbit": {"sizes_of_spin_moments_μB": {"Mn": 4.15}}, "without_it_on_the_same_k_points": {"sizes_of_spin_moments_μB": {"Mn": 4.16}}, "list_of_orders": [{"order": "the ground state's order (spins opposed in none of the Mn–Mn pairs at 3.46 Å and all at 4.32 Å)", "energy_meV_per_magnetic_atom": -205}, {"order": "spins opposed in all of the Mn–Mn pairs at 3.46 Å and none at 4.32 Å", "energy_meV_per_magnetic_atom": -119}, {"order": "spins opposed in none of the Mn–Mn pairs at 3.46 Å and half at 4.32 Å", "energy_meV_per_magnetic_atom": -85}, {"order": "spins opposed in half of the Mn–Mn pairs at 3.46 Å and none at 4.32 Å", "energy_meV_per_magnetic_atom": -80}, {"order": "parallel spins", "energy_meV_per_magnetic_atom": 0}]}, "measured": ["Measured on Au2MnZn (B2, Pm-3m): saturation moment per atom 1.15 μB."], "structure": {"cell": {"a": 4.35, "c": 3.39}, "sites": [["Mn", "1a", 0, 0, 0], ["Au", "2e", 0, 0.5, 0.5], ["Zn", "1c", 0.5, 0.5, 0]], "relaxed_in": "r²SCAN", "starting_structure": "a calculated one from the Alexandria database"}, "ground_state": {"method": "r²SCAN", "program": "dft", "energy_above_hull_meV_per_atom": 1}, "notes_on_the_results": {"notes": ["By their coarse meshes of k-points, the list's energies can be several meV off.", "Spins are parallel out to 3.39 Å, and opposed in all of the Mn–Mn pairs at 4.35 Å and in all at 5.52 Å. The spins form alternating (110) layers, 3.1 Å apart.", "This is the lowest state found from nine collinear starts. The list's distances and energies, per Mn, are from rougher runs with fewer k-points, on the structure to which parallel spins first relaxed. With the two compared states relaxed and with the full k-points, this state lies 189 meV per Mn below parallel spins. The list leaves out further states, from −66 up."]}}